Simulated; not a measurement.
{"formula": "Cs3Ag2PuCl8", "space_group": "C2/m", "property": "effective masses", "method": {"name": "r²SCAN+rVV10 without spin–orbit coupling or phonons, as the bare bands' conductivity masses, averaged over each edge's carriers at 300 K", "program": "The DFT code and BoltzTraP2 26.3.1"}, "notes": ["A carrier's mass is the harmonic mean over directions.", "The distance to the next band is the least at one k-point, among the states within 0.1 eV of the edge.", "A density-of-states mass is that of one band with both spins which would hold as many carriers.", "The moments are held in their order, which a real crystal may have lost at 300 K. Another order, even of nearly the same energy, can halve or double a heavy mass.", "Values are capped at 50 mₑ. A heavier mass is only rough, and the interpolation's noise can make it far too light.", "In reality an actinide's 5f bands are much changed by spin–orbit coupling and by correlation, which are left out, so the figures for any edge that is made of them are only a rough guide.", "Coordinates of k are in the reciprocal axes of the conventional cell.", "The remaining notes are on the crystal's structure and ground state.", "A partly filled 5f shell has several states in r²SCAN, and a calculation can end in one that is up to 0.1 eV per atom above the lowest, with another gap and another ranking of the magnetic orders. An order of the 5f electrons can distort a crystal far more here than it really does: in our tests it strained a cubic one by 3.5%.", "r²SCAN puts the filled 5f levels of plutonium too high and the empty ones too low, so the real gap may be much wider than r²SCAN's, as it was by 1.5 to 2 eV in our tests of three dioxides.", "With spin–orbit coupling a gap in r²SCAN+rVV10 is usually too narrow, so it needn't be nearer the real one than the gap without.", "r²SCAN+rVV10 can choose the wrong magnetic order, or give one to a crystal that really has none."], "caution": "Some of these results are doubtful; see the notes after them.", "values": {"electron_mass_mₑ": 27, "electron_masses_by_direction_mₑ": {"along b": 12, "at 15° from [101]": 44, "along [10−1]": "over 50"}, "electron_density_of_states_mass_mₑ": 7.7, "effective_density_of_conduction_states_at_300_K_per_cm3": 5.4e+20, "conduction_bottom_at": "zone-boundary point k = (0, 0, 0.5)", "distance_to_the_next_conduction_band_of_its_spin_eV": 0.09, "distance_to_the_conduction_bottom_of_the_other_spin_eV": 1.58, "hole_mass_mₑ": "over 50", "hole_masses_by_direction_mₑ": {"along b": "over 50", "at 3° from the normal to the bc plane": "over 50", "at 3° from c": "over 50"}, "hole_density_of_states_mass_mₑ": 20, "effective_density_of_valence_states_at_300_K_per_cm3": 2.2e+21, "valence_top_at": "zone-boundary point k = (0.5, 0.5, 0)", "distance_to_the_next_valence_band_of_its_spin_eV": 0.01, "distance_to_the_valence_top_of_the_other_spin_eV": 1.04}, "structure": {"cell": {"a": 12.918, "b": 7.458, "c": 9.775, "beta": 92.53}, "sites": [["Cs", "2a", 0, 0, 0], ["Cs", "4i", 0.3387, 0, 0.6287], ["Ag", "4i", 0.3261, 0, 0.174], ["Pu", "2c", 0, 0, 0.5], ["Cl", "4i", 0.1648, 0, 0.3426], ["Cl", "4i", 0.2658, 0, 0.9395], ["Cl", "8j", 0.0813, 0.2559, 0.6695]], "relaxed_in": "r²SCAN+rVV10", "starting_structure": "a calculated one from the Alexandria database"}, "ground_state": {"method": "r²SCAN+rVV10", "program": "dft", "energy_above_hull_meV_per_atom": 79, "magnetic_order": "ferromagnetic", "kind_of_order_is_decided_in_this_method": false}, "notes_on_the_results": {"notes": ["Electrons, whose edge lies at the zone-boundary point k = (0, 0, 0.5): 12.4 mₑ along b, 44.2 at 15° from [101] and 170 along [10−1], with a harmonic mean of 27.4. Their density-of-states mass, that of one band with both spins which would hold as many carriers as all their valleys do, is 7.75 mₑ. At the edge's own wavevector, the next band of its spin lies 0.25 eV higher. Among the states within 0.1 eV of the edge, that vertical distance falls to about 0.09 eV. The other spin's edge lies about 1.58 eV higher.", "The valence band comes within 0.02 eV of its top at the zone-boundary point k = (0, 0, 0.5) too.", "Holes, whose edge lies at the zone-boundary point k = (0.5, 0.5, 0): 160 mₑ along b, 610 at 3° from the normal to the bc plane and 3800 at 3° from c, with a harmonic mean of 360. Their band comes within 0.02 eV of that edge at the zone-boundary point k = (0, 0, 0.5), where the gap counts as direct. Their density-of-states mass, that of one band with both spins which would hold as many carriers as all their valleys do, is 19.6 mₑ. At the edge's own wavevector, the next band of its spin lies 0.07 eV lower. Among the states within 0.1 eV of the edge, that vertical distance falls to about 0.01 eV. The other spin's edge lies about 1.04 eV lower.", "HSE06 puts the conduction bottom at zone-boundary point k = (1, 0, 0), so the electrons' masses may differ from these.", "HSE06 puts the valence top at Γ, so the holes' masses may differ from these.", "The gap of these bands, 1.10 eV, is well under HSE06's, 3.49, so their edges may be other states than the real ones, or have other shapes.", "The remaining notes are on the crystal's structure and ground state.", "The crystal's relaxation began in space group P-3m1 with 14 atoms in the primitive cell, and didn't keep that symmetry.", "The ground state's moments on plutonium are the spins alone, without the orbital moments that spin–orbit coupling brings. The real moments on plutonium, and their order, may be quite different, or they may vanish.", "The magnetic order is undecided, since the lowest states are too close to rank with confidence."], "on_the_method": {"known_error": "We have no test on magnets or on bands as narrow as its electrons' and holes', whose masses depend strongly on the functional, and whose real carriers often hop as small polarons."}}, "run_times": {"this_property": ["r²SCAN+rVV10 single point with band energies, 5 runs (14 atoms, 90 k-points, spin-polarised): from 36 s (bands at 1 k-point) to 8.9 min (bands at 320 k-points) on 16 vCPUs, summing to 13 min.", "BoltzTraP2, band interpolation and Boltzmann transport (14 atoms, 5 bands, 45 irreducible k-points): 3 s on 4 vCPUs (AMD EPYC).", "Together these used 3.4 vCPU-hours."]}}